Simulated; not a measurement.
{"formula": "BiMnO3", "space_group": "C2/c", "property": "the phonon spectrum, its stability, and the vibrational entropy and zero-point energy", "method": {"name": "harmonic phonons, starting from the crystal as relaxed in r²SCAN+U (U = 1.7 eV on Mn)", "program": "dft", "settings": {"functional": "r2SCAN+U"}, "run_in": "r²SCAN+U", "as_run": ["Harmonic phonons with r²SCAN+U, by frozen waves at 6 distinct wavevectors, interpolated by phonopy from a superlattice that is at least 11 Å across. The LO–TO splitting is from Born charges and ε∞ found by perturbation theory with PBEsol+U, on the crystal as relaxed in that."], "by_quantity": ["standard entropy: r²SCAN+U, harmonic, at 298 K", "heat capacity: r²SCAN+U, harmonic, at constant volume, at 298 K", "highest phonon at Γ without LO–TO splitting: r²SCAN+U, harmonic"], "in_general": "Force constants come from frozen waves, after relaxing the crystal again if the functional is another, and the LO–TO splitting from Born charges. Anharmonicity is left out, so a structure that heat keeps stable can have imaginary modes. Soft modes depend strongly on the cell, and therefore on the functional. Nine in ten simple crystals' entropies lie within 6% of measured ones (76 tests; CRC Handbook; Robie and Hemingway, 1995). The DFT code gives the forces and Born charges. Our own scripts find the force constants and frequencies at the calculated wavevectors. phonopy interpolates between them, and the scripts sum over its modes."}, "notes": ["Dispersion: every mode's frequency in cm⁻¹ along three lines from Γ, in the reciprocal axes of the conventional cell, up to the wave that doubles the primitive cell. A point with * is interpolated. At ζ = 0 the modes have the field of a long wave along that line."], "structure": {"cell": {"a": 9.582, "b": 5.634, "c": 9.891, "beta": 110.74}, "sites": [["Bi", "8f", 0.1366, 0.2163, 0.626], ["Mn", "4c", 0.25, 0.25, 0], ["Mn", "4e", 0, 0.2131, 0.25], ["O", "8f", 0.0981, 0.173, 0.0813], ["O", "8f", 0.1465, 0.4323, 0.3685], ["O", "8f", 0.147, 0.0455, 0.8358]], "relaxed_in": "r²SCAN+U (U = 1.7 eV on Mn)", "starting_structure": "a calculated one from the Materials Project"}, "values": {"has_no_imaginary_phonon_by_r²SCAN+U": true, "lowest_optical_phonon_at_Γ_(negative_if_imaginary)_by_r²SCAN+U_in_cm⁻¹": 46, "highest_phonon_at_Γ_without_the_LO_shift_by_r²SCAN+U_in_cm⁻¹": 588, "lowest_phonon_among_the_waves_that_double_the_cell_(negative_if_imaginary)_by_r²SCAN+U_in_cm⁻¹": 29, "most_imaginary_phonon_(negative_or_0_if_there_is_none)_by_r²SCAN+U_in_cm⁻¹": 0, "top_of_the_phonon_spectrum_by_r²SCAN+U_in_cm⁻¹": 607, "mean_phonon_frequency_by_r²SCAN+U_in_cm⁻¹": 299, "ratio_of_the_lowest_phonon_gap's_upper_edge_to_its_lower_(1_if_there_is_no_gap)_by_r²SCAN+U": 1, "zero-point_energy_by_r²SCAN+U_in_meV_per_atom": 55.6, "vibrational_entropy_at_298_K_by_r²SCAN+U_in_J/(K·mol_of_atoms)": 23.5, "harmonic_heat_capacity_at_298_K_by_r²SCAN+U_in_J/(K·mol_of_atoms)": 20.4}, "notes_on_the_results": {"notes": ["Harmonic phonons with r²SCAN+U, by frozen waves at 6 distinct wavevectors, interpolated by phonopy from a superlattice that is at least 11 Å across. The LO–TO splitting is from Born charges and ε∞ found by perturbation theory with PBEsol+U, on the crystal as relaxed in that.", "Stability: no mode is imaginary at the wavevectors that were calculated, and the interpolation finds none between them, though it can miss a weak instability to a uniform strain.", "At Γ the optical modes are at 46, 73, 73, 74, 85, 87, 88, 98, 99, 105, 106, 131, 139, 186, 192, 200, 211, 221, 222, 233, 237, 240, 243, 276, 277, 277, 284, 311, 317, 321, 321, 341, 349, 351, 352, 352, 374, 374, 377, 405, 407, 409, 434, 438, 454, 457, 465, 473, 480, 509, 509, 527, 554, 556, 563, 585 and 588 cm⁻¹. That is without the field of a longitudinal wave, with which the highest is 607 cm⁻¹. No mode elsewhere is higher.", "On the zone's boundary, where a wave doubles the cell, the lowest mode at each point is 29 cm⁻¹ at q = (1, 0, 0), 37 cm⁻¹ at q = (0, 0, 1/2), 54 cm⁻¹ at q = (1/2, 1/2, 0), 54 cm⁻¹ at q = (1/2, 1/2, 1/2) and 54 cm⁻¹ at q = (1, 0, 1/2). The softest has 69% of its kinetic energy on O and 23% on Bi. O moves furthest. Here q is in the reciprocal axes of the conventional cell.", "The spectrum has no gap wider than 6 cm⁻¹.", "The mean frequency is 299 cm⁻¹. By element it is 99 for Bi, 274 for Mn and 374 for O. At 298 K the root-mean-square displacement along one axis, averaged over all directions, is 0.081 Å for Bi, 0.068 Å for Mn and 0.095 Å for O.", "The zero-point energy is 55.6 meV per atom, and the vibrational free energy, with it, is 21 meV per atom at 298 K, −80 at 600 K and −269 at 1000 K. At 298 K the entropy is 23.5 and the heat capacity at constant volume 20.4 J/(K·mol of atoms), which is 82% of 3R. These leave out anharmonicity, thermal expansion and the spins' part.", "Along (ζ, 0, 0), ζ = 0: 0 (×3), 46, 73, 74, 75, 85, 87, 98, 99, 102, 105, 106, 131, 157, 186, 192, 203, 211, 221, 224, 233, 240, 242, 243, 276, 277, 281, 284, 316, 321, 321, 338, 341, 349, 351, 352, 373, 374, 377, 405, 407, 409, 426, 434, 438, 457, 464, 465, 474, 482, 509, 509, 527, 556, 563, 585, 588, 596; ζ = 1/2*: 40, 45, 50, 61, 72, 77, 78, 86, 91, 94, 96, 98, 106, 116, 152, 162, 164, 173, 197, 216, 222, 224, 235, 236, 245, 251, 266, 271, 280, 287, 302, 317, 322, 327, 341 (×2), 362, 365, 374, 390, 396, 400, 409, 414, 426, 427, 438, 456, 467, 476, 491, 495, 516, 520, 527, 544, 571, 576, 579, 598; ζ = 1: 29, 49, 57, 58, 69, 74, 76, 81, 89, 97, 102, 107, 111, 127, 136, 158, 173, 184, 201, 215, 215, 219, 236, 244, 247, 248, 266, 270, 271, 283, 316, 316, 323, 324, 332, 343, 354, 369, 386, 395, 398, 404, 405, 417, 420, 438, 438, 476, 479, 484, 491, 503, 510, 524, 533, 536, 559, 565, 591, 597.", "Along (0, ζ, 0), ζ = 0: 0 (×3), 46, 73, 74, 74, 85, 87, 88, 98, 99, 106, 131, 132, 139, 186, 200, 201, 211, 222, 224, 233, 237, 240, 243, 276, 277, 277, 284, 311, 317, 321, 329, 341, 351, 352, 352, 373, 374, 377, 383, 405, 407, 409, 434, 438, 454, 457, 470, 480, 509, 509, 511, 527, 554, 558, 563, 585, 607; ζ = 1/2*: 52, 60, 62, 72, 73, 76, 77, 78, 90, 101, 101, 113, 137, 140, 153, 170, 176, 182, 192, 195, 209, 221, 226, 233, 237, 243, 259, 261, 277, 285, 312, 315, 321, 321, 346, 357, 362, 370, 373, 388, 399, 405, 420, 422, 430, 433, 450, 462, 463, 472, 491, 505, 527, 531, 537, 549, 553, 560, 581, 589; ζ = 1: 29, 49, 57, 58, 69, 74, 76, 81, 89, 97, 102, 107, 111, 127, 136, 158, 173, 184, 201, 215, 215, 219, 236, 244, 247, 248, 266, 270, 271, 283, 316, 316, 323, 324, 332, 343, 354, 369, 386, 395, 398, 404, 405, 417, 420, 438, 438, 476, 479, 484, 491, 503, 510, 524, 533, 536, 559, 565, 591, 597.", "Along (0, 0, ζ), ζ = 0: 0 (×3), 46, 73, 74, 78, 85, 87, 94, 98, 99, 105, 106, 131, 170, 186, 192, 200, 211, 221, 230, 233, 237, 240, 243, 276, 277, 280, 284, 316, 321, 321, 341, 343, 349, 351, 352, 352, 374, 377, 402, 405, 407, 409, 434, 438, 457, 465, 466, 474, 488, 509, 509, 530, 556, 563, 585, 585, 588; ζ = 1/4*: 20, 24, 43, 47, 60, 73, 74, 85, 93, 94, 99 (×2), 104, 107, 140, 171, 181, 184, 200, 209, 223, 225, 226, 236, 246, 251, 270, 271, 289, 291, 309, 311, 331, 339, 348, 349, 350, 351, 355, 370, 381, 393, 406, 407, 424, 433, 436, 443, 466, 467, 485, 487, 507, 511, 535, 553, 566, 577, 589, 595; ζ = 1/2: 37 (×2), 45 (×2), 69 (×2), 80 (×2), 94 (×2), 98 (×2), 104 (×2), 163 (×2), 174 (×2), 202 (×2), 220 (×2), 232 (×2), 257 (×2), 264 (×2), 297 (×2), 303 (×2), 337 (×2), 349 (×2), 350 (×2), 363 (×2), 387 (×2), 408 (×2), 427 (×2), 439 (×2), 465 (×2), 490 (×2), 508 (×2), 545 (×2), 571 (×2), 595 (×2)."]}, "run_times": {"this_calculation": ["r²SCAN+U single point, 147 runs (spin-polarised): from 33 s (20 atoms, 240 k-points) to 14 min (40 atoms, 120 k-points) on 16 vCPUs, summing to 9.4 h.", "PBEsol+U single point, 4 runs (20 atoms, spin-polarised): from 10 s (24 k-points, light settings) to 15 s (32 k-points) on 4 vCPUs (Intel Xeon), summing to 50 s.", "PBEsol+U single point, 2 runs (20 atoms, spin-polarised): 19 s (192 k-points) and 29 s (160 k-points) on 16 vCPUs (AMD EPYC).", "PBEsol+U search for the lowest filling of the orbitals, 2 runs (20 atoms, 15 k-points, spin-polarised, light settings): 12 to 13 s each on 4 vCPUs (Intel Xeon).", "PBEsol+U relaxation (20 atoms, 75 k-points, spin-polarised, 7 steps): 14 s on 16 vCPUs (AMD EPYC).", "PBEsol+U single point with band energies, 3 runs (20 atoms, 160 k-points, spin-polarised): from 13 s (bands at 47 k-points) to 38 s (bands at 73 k-points) on 16 vCPUs, summing to 86 s.", "PBEsol+U DFPT permittivity and Born charges with their ground state, 2 runs (20 atoms, spin-polarised): 7.6 min (160 k-points, 1,280-point k-mesh for the field's response in a reduced basis) and 26 min (720 k-points, 2,048-point k-mesh for the field's response in a reduced basis) on 32 vCPUs (AMD EPYC).", "phonopy, phonon spectrum and thermal properties from given force constants (20 atoms): 27 s on 4 vCPUs (Intel Xeon).", "phonopy, phonon dispersion from given force constants (20 atoms): 2 s on 4 vCPUs (Intel Xeon).", "Together these used 170 vCPU-hours."]}}